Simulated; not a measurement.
{"formula": "Zr4IrPd", "space_group": "P4/mcc", "property": "optical response and colour of a metal", "method": {"name": "r²SCAN", "program": "dft", "known_error": "In our tests on 21 metals, its reflectance near 633 nm missed the measured one by 4 percentage points in the median, but by 19 to 28 in copper, TiN and AuAl₂, and in an earlier test by 38 in VN."}, "notes": ["The spectrum is that of independent particles, without local fields or spin–orbit coupling. The free electrons' damping isn't calculated, but taken as 0.1 eV. The transitions between bands are smeared by 0.1 eV, and their lifetimes, which would smooth peaks and dips, are left out.", "A reflectance is a flat surface's at normal incidence, and the colour is that of its mirror reflection in daylight. They and ε are means over polarisations. The film is free-standing and has that mean ε, and the sunlight is AM1.5G. The sphere is far smaller than the wavelength, and a value for a range is a mean over photon energy.", "The lowest plasmon is taken as the first energy at which ε₁ rises through zero with an ε₂ under 2, or under 5 if that zero is sharp. The strongest peak of energy loss can lie far higher. Over 8 eV ε₁ often grazes zero, so the plasmon can be many eV wide, and another zero could have counted. Its energy hasn't been tested against measurement."], "values": {"unscreened_plasma_energy_of_free_electrons_eV": 2.48, "least_unscreened_plasma_energy_over_polarisations_eV": 2.33, "polarisation_of_plasmon_and_onset": "along c", "lowest_plasmon_eV": 9.07, "interband_onset_eV": null, "reflectance_percent": {"450 nm": 50, "550 nm": 58, "633 nm": 62, "650 nm": 61}, "permittivity_at_633_nm": {"ε1": -5.8, "ε2": 24}, "interband_ε2": {"0.5 eV": 121, "0.75 eV": 74, "1 eV": 48, "1.25 eV": 40, "1.5 eV": 30, "2 eV": 23, "3 eV": 12, "5 eV": 10}, "plasmonic_quality_−ε1/ε2_at_633_nm": 0.24, "colour_CIELAB": {"L*": 81, "a*": 1, "b*": 7, "C*": 7}, "sunlight_absorbed_by_an_opaque_piece_percent": 37, "daylight_through_a_10_nm_film_percent": 23, "width_of_hyperbolic_range_eV": 0.0, "absorption_of_a_small_sphere_in_water_um2_per_um3": {"400 to 700 nm": 16, "700 to 1350 nm": 4.3}, "mean_interband_ε2_from_800_to_2500_nm": 58}, "structure": {"cell": {"a": 6.589, "c": 5.587}, "sites": [["Zr", "8m", 0.1572, 0.3312, 0], ["Ir", "2a", 0, 0, 0.25], ["Pd", "2c", 0.5, 0.5, 0.25]], "relaxed_in": "r²SCAN", "starting_structure": "a calculated one from the Alexandria database"}, "ground_state": {"method": "r²SCAN", "program": "dft", "energy_above_hull_meV_per_atom": 22, "magnetic_order": "none"}, "notes_on_the_results": {"notes": ["The free electrons' plasma energy is 2.48 eV (2.3 across c and 2.8 along c). The plasmon is given for light polarised along c, where the crystal conducts best. That polarisation's ε₁ first rises through zero at 0.80 eV, but with an ε₂ of 54 that is too damped to count as a plasmon. The lowest zero that is sharp, or has little loss, is the plasmon at 9.07 eV.", "For light polarised along c, the ε₂ of the transitions between bands is already over 1 at 0.3 eV, the lowest energy that is looked at, so no onset is given. A clear window, in which it stays under 1 just above the plasmon, is looked for only where the plasmon lies under 5 eV.", "At 633 nm, depending on the polarisation, it reflects 60% across c and 65% along c, a contrast of 4 points by the unrounded values.", "The absorption of a small sphere of it in water has no strong, clear peak between 0.5 and 5 eV, but rises to 51 μm² per μm³ by 5 eV. The sphere's plasmon needs ε₁ near −3.5 and a small ε₂.", "From 2.61 eV to 3.29 eV, ε₁ is negative for one polarisation and positive for another, and that is the widest of several such stretches. But to count as hyperbolic it has to be larger in size than ε₂ in both, and no such range is 0.05 eV wide. Within that stretch it comes nearest at 3.11 eV, where ε is −1.9 + 11i across c and 2.4 + 14i along c."]}, "run_times": {"this_property": ["r²SCAN single point with independent-particle optics (12 atoms, 250 k-points, 214 bands, k·p interpolation between the k-points): 2.8 min on 4 vCPUs (Intel Xeon)."]}}